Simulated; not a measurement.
{"title": "Selective deposition: binding and first reactions of Hf(OiPr)₄ [tetraisopropoxohafnium] on amorphous MoO₃ with 4.1 OH per nm² (a model of molybdenum's native oxide)", "notation": "A star marks what is bound to the surface. OiPr is isopropoxo.", "series": [{"series": "Selective deposition: Hf(OiPr)₄ [tetraisopropoxohafnium] on each surface", "what_changes": "the surface"}, {"series": "Selective deposition: each precursor on amorphous MoO₃ with 4.1 OH per nm² (a model of molybdenum's native oxide)", "what_changes": "the precursor"}], "method": {"slab": "The slab is a free film of fixed area, which a learned potential quenched from the melt, gave three split water molecules on top, and annealed. r²SCAN+rVV10 then relaxed it, and found no lower form in three anneals of 2 ps from 600 K. Its lower part is held, and its back is bare. For this record DFT relaxed all but the 43 held atoms of the slab's 105 (Mo₂₄H₆O₇₅), in a periodic cell of 13.00 by 13.00 Å at 120° (1.46 nm²) that is 35 Å high.", "dft": "Plane-wave PAW DFT, with a cutoff of 540 eV (around which the plane waves fade out), the Γ point alone, Gaussian smearing of 0.01 eV and a dipole correction. Each gas is one molecule in a box, at the same cutoff. Structures were converged on r²SCAN+rVV10's own forces, to 0.03 eV/Å unless a doubt says otherwise, by our optimiser, in which a learned potential only chooses the next point. Each energy is then a single point with a search for lower electronic states, magnetic ones included. The values in HSE06-D3(BJ), optB88-vdW and rev-vdW-DF2 are such single points on r²SCAN+rVV10's structures, and not those methods' own minima or saddles. ωB97M-V was run only where r²SCAN+rVV10 gives the slab a gap of over 1.2 eV in all the states concerned.", "search_for_poses": "Poses of the whole molecule were proposed by the learned potential PET-MAD-S 1.6.0 and another learned potential, from 240 starts and by brief heating. DFT relaxed 7 of the lowest. The bound state is the lowest that stayed whole, of those and of the reactions' own starts, and a lower one may exist.", "search_for_reactions": "The sorts of reaction were chosen by rule, from the molecule's groups and the face's sites. Each was searched with the potential PET-MAD (PET-MAD-S 1.6, learned from r²SCAN without spin), with D3(BJ) added, from many docked starts at a few sites of each kind and from the lowest poses, by climbing from half-made bonds and by driving them. A second search with a learned potential proposed further paths. DFT followed the likeliest paths of the likeliest sorts, going by their tops and by how firmly their products are held. A product is its own path's, where one was joined, and a lower one may lie at another site. No barrier was searched for between the gas, the bound state and a path's own start. A lower path, or another reaction altogether, may exist.", "warnings": "The optimiser's points go through the program's interface for dynamics, which can warn of a trajectory's energy whenever the search jumps to an unrelated structure. A real change of electronic state at a given structure shows against its single point, and is then listed as a doubt.", "states": "All of these are r²SCAN+rVV10's, unless a key names another method. An atom's number is its place in the cell, and a bonded neighbour is any atom within about 1.3 times the sum of the covalent radii, which at a saddle can be a mere contact. Energies count from the surface before the step, with any arriving gas far away. An imaginary wavenumber is from DFT's curvature along a direction that the optimiser's model gave, so its size is a lower limit. A slab's gap and edges are those of the whole thin slab at its k-points, surface states and underside included, so they aren't the material's own. Where a molecule has no bound empty level, its LUMO is a state of its box. The dipole is the whole cell's, and is positive where its positive end is on top. Positions are those of the molecule and the atoms that hold it, with the vacuum along +z."}, "known_errors": ["This method's transition states missed our check against measurements: r²SCAN+rVV10 put 18 of 19, mostly of small molecules on silicon and metals, lower against the gas than experiments do, and was off by 0.38 eV on average (76% of their mean size, or 3.7 decades in a rate at 250 °C), and rev-vdW-DF2 by 0.30 eV (59%). A second check judged r²SCAN+rVV10's mean errors by pass marks that we fixed beforehand. Its measurements are mostly of small molecules, and its desorptions mostly of weakly bound ones, near 200 K. The 55 free-energy barriers to desorption from metals were 22% off, mostly too high, which passes, but is no better than guessing one value for all (rev-vdW-DF2 was 30% off, mostly too low, and misses). Without Au and Ag r²SCAN+rVV10's error is 32%, which would miss. The 31 on bare oxides and graphite were 18% off, which passes (rev-vdW-DF2 was 29% off, and misses). The 20 prefactors of desorption were 1.5 decades off, mostly too high, which only just passes, but is no better than guessing one value for all. The 16 free-energy barriers to a first reaction on metals were 26% off, mostly too low, which misses (rev-vdW-DF2 was 26% off, mostly too low, and misses). The 14 free-energy barriers to a layer's decomposition on metals were 51% off, mostly too high, which misses, and is no better than guessing one value for all (rev-vdW-DF2 was 50% off, and misses). The worst was four times too high, in a perfect layer that left its fragments no free site, and 3 more layers gave no value. The 10 chances that a precursor reacts at a collision were 4.2 decades off, too high in 8, which misses, and is no better than guessing one value for all (rev-vdW-DF2 was 4.0 decades off, too high in 8, and misses). About half of those references are our estimates from the dose that saturates a face, whereas the calculation is for its best site. The 12 chances that H₂ or CH₄ reacts at a collision with a metal were 1.6 decades off, too high in 12, which passes (rev-vdW-DF2 was 1.0 decades off, too high in 10, and passes). The 43 full layers' densities were 27% off, which misses. On metals the outcome was right for 42 of 43 molecules that react on heating, and 18 of 27 that leave whole, which misses. Another 5 of its slowest cases hadn't ended. No rate was checked for a precursor of Mo, Ru or Hf, on a native oxide, or for any precursor on a layer.", "In r²SCAN+rVV10, 39 bound states moved by 0.02 eV on average (1% of the binding), and by 0.2 eV at most. The tops of 34 fastest reactions moved by 0.11 eV (11% of the barrier): four were lower by 0.1 to 0.5 eV, and three were higher, the worst by 0.8 and 1.2 eV. Once a slower reaction's top fell by 0.5 eV, which made it the fastest. Both searches share their potentials and their rules for sites, so they can miss the same path.", "Outside the rates, energies are electronic ones, extrapolated to no smearing, with no zero-point, thermal or entropy terms and no spin–orbit coupling. They hold for this slab and coverage, and the slab's size wasn't varied for this case.", "The face is one ideal slab, without steps, defects or impurities other than any that its description names, and it carries one such molecule in each cell.", "These are calculated steps on ideal slabs, and no forecast of whether or where a film grows, even where the methods agree. A rule that we built on such steps called 22 of 50 published cases of selective deposition rightly (44%), where always saying “no selectivity” gets 25."], "doubts": ["This is one patch of 1.5 nm² of one glass, whose sites differ from each other and from other patches'. It has a hollow about 5 Å deep. All of its Mo is Mo(VI), where a real native oxide has lower oxides and the metal beneath it, which can take or give electrons.", "Some of these results are doubtful; see the notes after them."], "binding": {"value": {"quantity": "adsorption energy, which is negative where it binds. With its sign turned it's the barrier to desorption, if none lies in the way of adsorption", "eV": {"r²SCAN+rVV10": -2.01, "HSE06-D3(BJ)": -1.85, "optB88-vdW": -2.23, "rev-vdW-DF2": -1.7}, "agreement": "The slab's 4 methods with dispersion agree on the sign, and span 0.53 eV, or 26% of r²SCAN+rVV10's value."}, "relaxed_poses_above_the_lowest_in_r²SCAN+rVV10_eV": "0.00 (it reacted), 0.06 (it reacted), 0.08, 0.09, 0.21 (it reacted), 0.79, 0.81. These are the relaxations' own energies, before any search for a lower magnetic state.", "held_by": "1 bond between its O and the face's Mo and 2 bonds between its Hf and the face's O", "shortest_distances_Å": {"its O to the face's Mo": 2.02, "its Hf to the face's O": 2.21}, "its_most_stretched_bond": "Hf–O, by 19%", "states": {"the surface alone": {"bonded_neighbours_Å": {"O8": "H105 0.99, Mo13 1.86", "Mo13": "O3 1.68, O23 1.72, O8 1.86, O35 1.97, O103 2.33"}, "bader_charges_e": {"O8": -1.12, "Mo13": 2.73}, "gap_eV": {"r²SCAN+rVV10": 2.29, "HSE06-D3(BJ)": 3.31}, "band_edges_from_the_vacuum_eV": {"r²SCAN+rVV10": {"highest_filled": -8.36, "lowest_empty": -6.07}, "HSE06-D3(BJ)": {"highest_filled": -9.15, "lowest_empty": -5.84}}, "dipole_e_Å": 0.27}, "the free molecule": {"bonded_neighbours_Å": {"Hf106": "O121 1.92, O132 1.92, O143 1.92, O110 1.92", "O110": "C108 1.41, Hf106 1.92"}, "bader_charges_e": {"Hf106": 2.64, "O110": -1.27}, "homo_lumo_gap_eV": {"r²SCAN+rVV10": 5.94, "HSE06-D3(BJ)": 6.44}}, "the bound molecule": {"bonded_neighbours_Å": {"O8": "H105 0.98, Mo13 1.99, Hf106 2.21", "Mo13": "O3 1.69, O23 1.74, O35 1.98, O8 1.99, O110 2.02, O103 2.55", "Hf106": "O132 1.91, O143 1.93, O121 1.94, O8 2.21, O110 2.29, O14 2.34", "O110": "C108 1.46, Mo13 2.02, Hf106 2.29"}, "bader_charges_e": {"O8": -1.21, "Mo13": 2.78, "Hf106": 2.69, "O110": -1.16, "sum over the atoms from the gas": 0.27}, "gap_eV": {"r²SCAN+rVV10": 0.67, "HSE06-D3(BJ)": 1.56}, "dipole_e_Å": 0.65}}, "vibrations": {"method": "r²SCAN+rVV10, harmonic, with imaginary wavenumbers written as negative", "moving_atoms": "C12H29HfO6", "zero_point_energy_less_the_reactants_eV": 0.1, "wavenumbers_per_cm": [3501, 3136, 3111, 3109, 3104, 3103, 3103, 3100, 3099, 3098, 3098, 3095, 3093, 3092, 3087, 3086, 3082, 3032, 3019, 3016, 3015, 3014, 3011, 3008, 3005, 2991, 2957, 2950, 2915, 1513, 1499, 1499, 1492, 1488, 1483, 1481, 1479, 1478, 1475, 1473, 1469, 1469, 1467, 1466, 1464, 1405, 1397, 1395, 1392, 1390, 1378, 1374, 1373, 1369, 1360, 1358, 1357, 1352, 1349, 1347, 1345, 1202, 1193, 1181, 1179, 1175, 1157, 1153, 1149, 1149, 1145, 1143, 1114, 1041, 1035, 1021, 1012, 946, 936, 934, 933, 931, 923, 917, 917, 915, 898, 860, 856, 852, 835, 655, 612, 572, 558, 549, 541, 483, 469, 461, 451, 445, 433, 417, 409, 403, 363, 336, 315, 311, 301, 292, 290, 284, 280, 271, 263, 254, 253, 234, 219, 205, 189, 182, 174, 160, 133, 131, 118, 112, 97, 96, 77, 69, 60, 57, 52, 46, 41, 36, 31, 28, 26, 25]}, "positions_Å": "O3 -3.59 2.67 18.02; O8 -1.49 4.71 17.50; Mo13 -3.29 4.01 17.03; O14 -1.75 7.52 17.40; O23 -2.47 3.25 15.70; O35 -5.08 4.38 16.27; O103 -3.26 6.20 15.71; H105 -0.76 4.46 16.90; Hf106 -1.47 6.09 19.22; C107 -4.57 5.14 20.65; C108 -4.80 5.37 19.17; C109 -5.56 6.65 18.87; O110 -3.53 5.42 18.46; H111 -5.54 5.05 21.15; H112 -4.02 5.97 21.09; H113 -4.01 4.22 20.81; H114 -5.36 4.52 18.76; H115 -6.54 6.63 19.36; H116 -5.73 6.74 17.80; H117 -5.00 7.50 19.25; C118 -3.17 9.22 21.66; C119 -2.59 8.93 20.28; C120 -1.39 9.81 19.97; O121 -2.25 7.57 20.21; H122 -4.03 8.58 21.86; H123 -3.49 10.27 21.73; H124 -2.42 9.04 22.43; H125 -3.37 9.13 19.53; H126 -1.01 9.58 18.97; H127 -0.60 9.62 20.69; H128 -1.66 10.86 20.01; C129 1.88 5.95 17.16; C130 1.64 6.78 18.40; C131 1.74 8.27 18.11; O132 0.39 6.47 18.95; H133 1.12 6.18 16.40; H134 1.82 4.88 17.38; H135 2.86 6.15 16.72; H136 2.40 6.52 19.16; H137 1.01 8.54 17.34; H138 1.54 8.86 19.00; H139 2.74 8.52 17.74; C140 0.17 2.91 19.87; C141 -0.72 3.49 20.96; C142 -1.76 2.48 21.43; O143 -1.38 4.65 20.51; H144 0.88 3.67 19.52; H145 -0.44 2.58 19.02; H146 0.73 2.05 20.24; H147 -0.09 3.77 21.82; H148 -2.38 2.90 22.21; H149 -1.27 1.58 21.82; H150 -2.40 2.19 20.59"}, "notes_on_the_binding": ["HSE06-D3(BJ)'s values are less sure, since the program warned of the surface alone and the bound molecule (dispersion reference change)."], "reactions": [{"sort": "exchange of its OiPr with the face's O–H", "equation": "O–H* + Hf(OiPr)₄ → O–Hf(OiPr)₃* + iPrOH", "reacting_bonds": {"where_the_path's_search_began": "at an O atom bonded to one Mo, with the proton of a neighbour, an OH bonded to two Mo", "bonds_to_form": ["H101–O110", "Hf106–O10"], "bonds_to_break": ["O100–H101"], "bonds_free_to_break_or_stay": ["Hf106–O110"]}, "outcome": "No barrier was found along this path. DFT followed it downhill to the reacted state. It starts 0.31 eV below the reactants apart, with the gas's nearest atom 2.7 Å from one of the surface's.", "values": [{"quantity": "reaction energy with all the products on the surface, from the reactants apart", "eV": {"r²SCAN+rVV10": -1.94, "HSE06-D3(BJ)": -1.79, "optB88-vdW": -2.09, "rev-vdW-DF2": -1.69}, "agreement": "The slab's 4 methods with dispersion agree on the sign, and span 0.40 eV, or 21% of r²SCAN+rVV10's value."}, {"quantity": "reaction energy with the by-product in the gas, from the reactants apart", "eV": {"r²SCAN+rVV10": -0.98, "HSE06-D3(BJ)": -0.85, "optB88-vdW": -1.23, "rev-vdW-DF2": -0.91}, "agreement": "The slab's 4 methods with dispersion agree on the sign, and span 0.38 eV, or 39% of r²SCAN+rVV10's value."}, {"quantity": "desorption energy of the by-product, which includes the surface's relaxation afterwards, with no barrier searched for", "eV": {"r²SCAN+rVV10": 0.96, "HSE06-D3(BJ)": 0.94, "optB88-vdW": 0.86, "rev-vdW-DF2": 0.79}, "agreement": "The slab's 4 methods with dispersion agree on the sign, and span 0.17 eV, or 18% of r²SCAN+rVV10's value."}], "notes": ["HSE06-D3(BJ)'s values are less sure, since the program warned of the surface before the step, the path's end and the surface after the step (dispersion reference change)."], "states": [{"state": "the path's start", "is": "no minimum, but the point from which DFT's free relaxation began, as the potential's search placed it", "energy_eV": -0.31, "lengths_Å": {"H101–O110": 3.89, "Hf106–O10": 5.0, "O100–H101": 0.96, "Hf106–O110": 1.93}}, {"state": "the path's end", "is": "a minimum", "energy_eV": -1.94, "lengths_Å": {"H101–O110": 1.01, "Hf106–O10": 2.27, "O100–H101": 1.55, "Hf106–O110": 2.17}, "bonded_neighbours_Å": {"O10": "Mo57 1.73, Hf106 2.27", "O100": "Mo57 1.93, Mo17 2.00", "H101": "O110 1.01", "Hf106": "O143 1.89, O132 1.90, O121 1.93, O110 2.17, O10 2.27", "O110": "H101 1.01, C108 1.48, Hf106 2.17"}, "bader_charges_e": {"O10": -0.97, "O100": -1.11, "H101": 0.65, "Hf106": 2.67, "O110": -1.23}, "gap_eV": {"r²SCAN+rVV10": 1.12, "HSE06-D3(BJ)": 2.08}, "dipole_e_Å": 1.09}, {"state": "the surface after the step", "is": "a minimum", "lengths_Å": {"Hf106–O10": 2.04}, "bonded_neighbours_Å": {"O10": "Mo57 1.78, Hf106 2.04", "O100": "Mo57 1.88, Mo17 2.00", "Hf106": "O132 1.88, O143 1.90, O121 1.91, O10 2.04"}, "bader_charges_e": {"O10": -1.08, "O100": -1.04, "Hf106": 2.63}, "gap_eV": {"r²SCAN+rVV10": 1.41, "HSE06-D3(BJ)": 2.37}, "band_edges_from_the_vacuum_eV": {"r²SCAN+rVV10": {"highest_filled": -6.68, "lowest_empty": -5.27}, "HSE06-D3(BJ)": {"highest_filled": -7.45, "lowest_empty": -5.08}}, "dipole_e_Å": 0.92}, {"state": "the leaving gas", "is": "a molecule of C₃H₈O", "lengths_Å": {"H101–O110": 0.96}, "bonded_neighbours_Å": {"H101": "O110 0.96", "O110": "H101 0.96, C108 1.43"}, "bader_charges_e": {"H101": 0.55, "O110": -1.11}, "homo_lumo_gap_eV": {"r²SCAN+rVV10": 6.3, "HSE06-D3(BJ)": 6.89}}], "positions_Å": {"the surface after the step": "O10 2.61 0.78 17.59; Mo17 4.13 -2.91 16.08; Mo57 2.17 -0.41 16.33; O100 2.72 -2.00 17.16; Hf106 2.89 2.21 19.01; C118 0.03 2.29 21.51; C119 0.93 1.08 21.30; C120 0.22 -0.05 20.57; O121 2.08 1.46 20.56; H122 0.58 3.09 22.01; H123 -0.83 2.03 22.12; H124 -0.33 2.66 20.55; H125 1.28 0.72 22.28; H126 0.90 -0.88 20.39; H127 -0.16 0.31 19.61; H128 -0.63 -0.41 21.15; C129 1.23 5.85 19.42; C130 1.33 5.00 18.17; C131 2.10 5.69 17.06; O132 1.96 3.77 18.48; H133 2.22 6.09 19.80; H134 0.68 5.32 20.20; H135 0.70 6.78 19.20; H136 0.33 4.76 17.82; H137 3.10 5.98 17.41; H138 2.20 5.03 16.20; H139 1.57 6.60 16.75; C140 6.25 4.34 19.26; C141 6.12 2.83 19.39; C142 6.93 2.08 18.35; O143 4.76 2.46 19.25; H144 5.65 4.84 20.02; H145 5.90 4.66 18.28; H146 7.29 4.64 19.38; H147 6.44 2.52 20.39; H148 6.79 1.01 18.43; H149 8.00 2.30 18.47; H150 6.63 2.39 17.34"}}, {"sort": "scission of its Hf–OiPr bond", "equation": "Hf(OiPr)₄ → Hf(OiPr)₃* + OiPr*", "outcome": "DFT joined no sound path from the reactants to the product. Nor did it find a saddle near the proposed top.", "doubts": ["Some of these results are doubtful; see the notes after them."], "values": [{"quantity": "barrier, from the bound molecule to the constrained top", "eV": {"r²SCAN+rVV10": 0.33, "HSE06-D3(BJ)": 0.49, "optB88-vdW": 0.36, "rev-vdW-DF2": 0.31}, "agreement": "The slab's 4 methods with dispersion span 0.18 eV, or 55% of r²SCAN+rVV10's value."}, {"quantity": "energy of the constrained top, from the reactants apart", "eV": {"r²SCAN+rVV10": -1.68, "HSE06-D3(BJ)": -1.36, "optB88-vdW": -1.88, "rev-vdW-DF2": -1.39}, "agreement": "The slab's 4 methods with dispersion agree on the sign, and span 0.52 eV, or 31% of r²SCAN+rVV10's value."}, {"quantity": "reaction energy with all the products on the surface, from the reactants apart", "eV": {"r²SCAN+rVV10": -2.09, "HSE06-D3(BJ)": -1.82, "optB88-vdW": -2.36, "rev-vdW-DF2": -1.82}, "agreement": "The slab's 4 methods with dispersion agree on the sign, and span 0.54 eV, or 26% of r²SCAN+rVV10's value."}], "notes": ["HSE06-D3(BJ)'s values are less sure, since the program warned of the surface before the step, the surface after the step and the constrained top (dispersion reference change)."], "states": [{"state": "the constrained top", "lengths_Å": {"Hf106–O8": 2.13, "O143–Mo13": 1.94, "Hf106–O143": 3.07, "O8–Mo13": 2.27}, "bonded_neighbours_Å": {"O8": "H105 0.98, Hf106 2.13, Mo13 2.27", "Mo13": "O3 1.69, O23 1.73, O143 1.94, O35 2.09, O110 2.18, O8 2.27", "Hf106": "O132 1.89, O121 1.92, O14 2.07, O8 2.13, O110 2.15", "O143": "C141 1.44, Mo13 1.94"}, "bader_charges_e": {"O8": -1.28, "Mo13": 2.76, "Hf106": 2.68, "O143": -1.1}, "gap_eV": {"r²SCAN+rVV10": 1.81, "HSE06-D3(BJ)": 2.77}, "dipole_e_Å": 1.45}, {"state": "the surface after the step", "is": "a minimum", "energy_eV": -2.09, "lengths_Å": {"Hf106–O3": 2.11, "O132–Mo13": 1.85, "Hf106–O132": 4.64, "O3–Mo13": 1.77}, "bonded_neighbours_Å": {"O3": "Mo13 1.77, Hf106 2.11", "Mo13": "O23 1.72, O3 1.77, O132 1.85, O8 1.87, O35 2.19, O103 2.51", "Hf106": "O110 1.90, O121 1.91, O143 1.93, O3 2.11, O14 2.30", "O132": "C130 1.42, Mo13 1.85"}, "bader_charges_e": {"O3": -1.05, "Mo13": 2.81, "Hf106": 2.65, "O132": -1.06, "sum over the atoms from the gas": 0.46}, "gap_eV": {"r²SCAN+rVV10": 1.01, "HSE06-D3(BJ)": 1.96}, "band_edges_from_the_vacuum_eV": {"r²SCAN+rVV10": {"highest_filled": -6.26, "lowest_empty": -5.24}, "HSE06-D3(BJ)": {"highest_filled": -7.02, "lowest_empty": -5.05}}, "dipole_e_Å": 0.75, "other_bonds_since_the_reactants": "O14–Hf106 formed"}], "notes_on_the_results": {"doubts": ["Its top is no saddle, but a structure on the way that stands in for one, so it's rough.", "In the surface after the step the molecule comes within 2.4 Å of its periodic image, so the values are those of a crowded layer."]}}], "rates": {"about": "Rates are by transition-state theory, from each named method's energies on r²SCAN+rVV10's structures, with a value for each temperature. The spread is the range of the methods' logarithms. rev-vdW-DF2 and optB88-vdW are close kin, so their agreement shows little. Gases are ideal, with their translation, rigid rotation, symmetry number and spin. Calculated vibrations are r²SCAN+rVV10's harmonic ones, of the whole molecule and of the surface's light atoms that it engages. A small imaginary one counts as real, and any under 50 cm⁻¹ is raised to that. Estimated vibrations come from a rule of ours, which turns a gas's rigid motions into soft vibrations and is fitted to calculated ones, so their prefactors are only typical ones. On 919 calculated states, most of them outside that fit, it misses the free energy's thermal part by 12% on average (about 13-fold in a rate at 280 °C), and by far more with bulky ligands, so it's shifted to match a like calculated state where there is one. Every site is taken to cover 0.2 nm², to match the calculated one, to ignore its neighbours and to trap each molecule that strikes it while it's empty. Desorption follows from that by detailed balance. “At once” marks a constant over kT/h, about 10¹³ s⁻¹, where this theory fails and no spread is given. A reaction's rate is how fast an unreacted site is converted for good, if that were its only reaction. A product can fall back until its by-product leaves, or until a further step uses it up, which is assumed to take a second. Only the time that a site spends unreacted is counted, so a rate can exceed that step's. The rate includes the wait for a molecule, so it can't exceed the collisions, and methods that all reach that limit may still differ on the barrier. Tunnelling, other conformers and a weakly bound molecule's free gliding are left out, so the spread isn't the whole error. These are single steps on an ideal face, and not rates of growth.", "celsius": [150, 250, 350, 450], "gas_pressure_Pa": 10, "log10_collisions_with_a_site_per_second": [4.1, 4.1, 4.0, 4.0], "the_whole_molecule": {"vibrations": "calculated", "entropy_of_adsorption_J_per_mol_K_at_250_C_and_1_bar": -266, "desorption": {"log10_prefactor_per_second_at_250_C": 21.7, "arrhenius_activation_energy_eV_at_250_C": {"r²SCAN+rVV10": 1.89, "rev-vdW-DF2": 1.58, "optB88-vdW": 2.11, "HSE06-D3(BJ)": 1.73}, "log10_rate_constant_per_second": {"r²SCAN+rVV10": [-0.7, 3.6, 6.5, 8.5], "rev-vdW-DF2": [2.9, 6.6, 9.0, 10.7], "optB88-vdW": [-3.4, 1.4, 4.6, 7.0], "HSE06-D3(BJ)": [1.1, 5.1, 7.7, 9.6], "spread": [6.3, 5.2, 4.4, 3.7]}}, "log10_share_of_sites_taken_if_it_did_not_react": {"r²SCAN+rVV10": [0.0, -0.1, -2.5, -4.6], "rev-vdW-DF2": [0.0, -2.5, -5.0, -6.7], "optB88-vdW": [0.0, 0.0, -0.7, -3.0], "HSE06-D3(BJ)": [0.0, -1.0, -3.7, -5.6], "spread": [0.0, 2.5, 4.3, 3.7]}}, "reactions": [{"equation": "O–H* + Hf(OiPr)₄ → O–Hf(OiPr)₃* + iPrOH", "note": "No barrier was found on the path to its product, so its rate is an upper limit.", "vibrations": "calculated and estimated", "desorption_of_its_by_product": {"log10_prefactor_per_second_at_250_C": 15.9, "arrhenius_activation_energy_eV_at_250_C": {"r²SCAN+rVV10": 0.84, "rev-vdW-DF2": 0.67, "optB88-vdW": 0.74, "HSE06-D3(BJ)": 0.83}, "log10_rate_constant_per_second": {"r²SCAN+rVV10": [5.8, 7.7, 9.0, 9.9], "rev-vdW-DF2": [7.9, 9.4, 10.4, 11.1], "optB88-vdW": [7.0, 8.7, 9.9, 10.7], "HSE06-D3(BJ)": [6.0, 7.9, 9.2, 10.0], "spread": [2.1, 1.7, 1.4, 1.2]}}, "log10_chance_that_a_colliding_molecule_reacts_before_it_leaves": {"r²SCAN+rVV10": [0.0, 0.0, 0.0, 0.0], "rev-vdW-DF2": [0.0, 0.0, 0.0, -0.1], "optB88-vdW": [0.0, 0.0, 0.0, 0.0], "HSE06-D3(BJ)": [0.0, 0.0, 0.0, -0.3], "spread": [0.0, 0.0, 0.0, 0.3]}, "log10_rate_per_site_per_second_if_it_were_the_only_reaction": {"r²SCAN+rVV10": [4.1, 4.1, 4.0, 3.9], "rev-vdW-DF2": [4.1, 4.1, 4.0, 3.9], "optB88-vdW": [4.1, 4.1, 4.0, 4.0], "HSE06-D3(BJ)": [4.1, 4.1, 4.0, 3.7], "spread": [0.0, 0.0, 0.0, 0.3]}}, {"equation": "Hf(OiPr)₄ → Hf(OiPr)₃* + OiPr*", "note": "A constrained structure stands in for its transition state, so its rate is rough. By r²SCAN+rVV10 at 150 °C its product mostly falls back, so its rate rests on the assumed further step, and would be higher if that is quicker.", "vibrations": "calculated and estimated", "over_its_transition_state_from_the_bound_molecule": {"log10_prefactor_per_second_at_250_C": 13.1, "log10_rate_constant_per_second": {"r²SCAN+rVV10": [8.8, 9.6, 10.2, 10.6], "rev-vdW-DF2": [9.0, 9.8, 10.3, 10.7], "optB88-vdW": [8.4, 9.3, 9.9, 10.4], "HSE06-D3(BJ)": [6.8, 8.0, 8.8, 9.5], "spread": [2.2, 1.8, 1.5, 1.2]}}, "log10_rate_per_site_per_second_if_it_were_the_only_reaction": {"r²SCAN+rVV10": [1.1, 0.7, -1.7, -3.9], "rev-vdW-DF2": [1.6, -1.2, -3.9, -5.8], "optB88-vdW": [1.6, 1.3, 0.4, -2.0], "HSE06-D3(BJ)": [-0.3, -1.3, -3.9, -5.8], "spread": [1.9, 2.6, 4.3, 3.8]}}]}, "notes_on_the_results": {"doubts": ["The face has rearranged under the bound molecule, in that 1 of its Mo–O bonds parted. The binding includes that, and no barrier to it was searched for.", "D3's coefficients for Mo switch near these structures, by a step of about 0.18 eV for each such atom, so HSE06-D3(BJ)'s values are less sure."]}, "run_times": ["placing of the adsorbate's starts, by geometry alone: 9 s on 4 vCPUs (Intel Xeon).", "relaxations with a learned potential, and not DFT, 2 runs (150 atoms): 3 to 63 s each on one shared H100.", "anneals by molecular dynamics, and relaxations with a learned potential, and not DFT, 3 runs (138 to 150 atoms): 22 to 63 s each on one shared H100.", "search for poses with the learned potential PET-MAD-S 1.6.0 and D3 (150 atoms): 1,830 s on 16 vCPUs (AMD EPYC).", "r²SCAN+rVV10 relaxation, with the learned potential PET-MAD choosing the steps, 17 runs (105 to 150 atoms): 106 to 1,865 s each on 16 vCPUs (AMD EPYC, Intel Xeon).", "r²SCAN+rVV10 single point, with a search for lower electronic states, 14 runs (105 to 150 atoms): 164 to 1,155 s each on 16 vCPUs (AMD EPYC, Intel Xeon).", "r²SCAN+rVV10 relaxation of a molecule in the DFT code, with the learned potential PET-MAD choosing the steps (45 atoms): 133 s on 16 vCPUs (AMD EPYC).", "r²SCAN+rVV10 single point of a molecule in the DFT code, with a search for lower electronic states (45 atoms): 87 s on 16 vCPUs (AMD EPYC).", "search for the step's paths with the learned potential PET-MAD and D3(BJ), 2 runs (150 atoms): 7,077 to 7,226 s each on 32 vCPUs (AMD EPYC, Intel Xeon).", "first guesses at the step's saddles with the learned potential PET-MAD and D3(BJ), 2 runs (150 atoms): 678 to 717 s each on 16 vCPUs (Intel Xeon).", "searches for saddles and their ends with a learned potential, and not DFT, 6 runs (150 atoms): 16 to 388 s each on one shared H100.", "turning groups about their bonds, with no energies, 2 runs: 3 to 4 s each on 4 vCPUs (AMD EPYC, Intel Xeon).", "checks of the proposed structures with the learned potential PET-MAD and D3(BJ), 2 runs (150 atoms): 738 to 3,482 s each on 8 vCPUs (Intel Xeon).", "r²SCAN+rVV10 search for saddles and their ends in the DFT code, with the learned potential PET-MAD choosing the steps, 2 runs (150 atoms): 548 to 16,046 s each on 32 vCPUs (Intel Xeon).", "r²SCAN+rVV10 relaxation of a molecule in the DFT code, with the learned potential PET-MAD choosing the steps (12 atoms): 24 s on 8 vCPUs (AMD EPYC).", "r²SCAN+rVV10 single point of a molecule in the DFT code, with a search for lower electronic states (12 atoms): 19 s on 8 vCPUs (AMD EPYC).", "rev-vdW-DF2 single point of a molecule in the DFT code, with a search for lower electronic states (45 atoms): 51 s on 16 vCPUs (AMD EPYC).", "optB88-vdW single point of a molecule in the DFT code, with a search for lower electronic states (45 atoms): 54 s on 16 vCPUs (AMD EPYC).", "HSE06-D3(BJ) single point of a molecule in the DFT code, with a search for lower electronic states (45 atoms): 15 s on one H200.", "rev-vdW-DF2 single point of a molecule in the DFT code, with a search for lower electronic states (12 atoms): 46 s on 8 vCPUs (Intel Xeon).", "optB88-vdW single point of a molecule in the DFT code, with a search for lower electronic states (12 atoms): 54 s on 8 vCPUs (Intel Xeon).", "HSE06-D3(BJ) single point of a molecule in the DFT code, with a search for lower electronic states (12 atoms): 55 s on 8 vCPUs (Intel Xeon).", "rev-vdW-DF2 single point, with a search for lower electronic states, 4 runs (105 to 150 atoms): 80 to 109 s each on 16 vCPUs (AMD EPYC, Intel Xeon).", "optB88-vdW single point, with a search for lower electronic states, 4 runs (105 to 150 atoms): 85 to 198 s each on 16 vCPUs (AMD EPYC, Intel Xeon).", "HSE06-D3(BJ) single point, with a search for lower electronic states (105 atoms): 27 s on one H200.", "rev-vdW-DF2 single points on 2 structures in the DFT code, with a search for lower electronic states (150 atoms): 305 s on 16 vCPUs (AMD EPYC).", "optB88-vdW single points on 2 structures in the DFT code, with a search for lower electronic states (150 atoms): 126 s on 16 vCPUs (AMD EPYC).", "HSE06-D3(BJ) single points on 2 structures in the DFT code, with a search for lower electronic states (150 atoms): 1,101 s on 16 vCPUs (AMD EPYC).", "search for the lowest product with the learned potential PET-MAD and D3(BJ) (150 atoms): 951 s on 16 vCPUs (Intel Xeon).", "r²SCAN+rVV10 search near a path's top in the DFT code, with the learned potential PET-MAD choosing the steps (150 atoms): 928 s on 16 vCPUs (AMD EPYC).", "HSE06-D3(BJ) single point, with a search for lower electronic states, 3 runs (150 atoms): 581 to 1,760 s each on 16 vCPUs (AMD EPYC, Intel Xeon).", "a run of the DFT code that needed more memory (150 atoms): 1,127 s on 16 vCPUs (AMD EPYC).", "ωB97M-V single point, with a search for lower electronic states (150 atoms): 1,813 s on 32 vCPUs (Intel Xeon).", "r²SCAN+rVV10 force constants by finite differences in the DFT code, 16 runs (45 to 150 atoms): 246 to 2,735 s each on 16 vCPUs (AMD EPYC, Intel Xeon)."]}